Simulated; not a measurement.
{"material": "amorphous SiO₂/largely crystalline HfO₂ with an oxide layer of 75% Rb and 25% U", "family": "dipole layers between amorphous silica and largely crystalline hafnia", "design": {"dopant": "Rb", "codopant": "U", "share": 25}, "added_cations_1e14_per_cm2": {"Rb": 5.44, "U": 1.81}, "method": "Learned potentials made this structure. NEP89 quenched the two films, and PET-MAD relaxed them, and then, with every mass set to 25 u, melted the middle of the stack at 5000 K, held it at 3200 K for 4.5 ps, cooled it to 1400 K in 9 ps and then to 100 K, and relaxed it. r²SCAN at 500 eV (PAW, Γ point, dipole correction) then relaxed it for up to 12 steps, towards 0.12 eV/Å. Atoms tagged 0 stayed where the potentials put them, and those tagged 2 moved as one body. The undoped stacks' and crystalline oxides' values were calculated beforehand in the DFT code, with the same PAW files. A threshold shift is the vacuum step of a blank, which is the same stack with a layer of HfO₂, less this stack's.", "check_against_measurements": "This method missed its check: for six elements, differences between mean shifts were 0.32 V off, where 0.25 was allowed and predicting no change gives 0.44. That supports a large change's direction, and not its size. The other quantities are unchecked. No measured shift was compared for Rb. No measured shift was compared for U.", "limits": "There is no silicon channel, gate metal or fixed charge, and the layer was put at the interface by hand. The potentials have no explicit long-range electrostatics. PET-MAD's energies favour large dipoles more than r²SCAN's do, so it probably exaggerates differences between layers. The slab's free faces can set its gap. The melt's height is fixed by an assumed volume for each oxide, which the added thickness mostly repeats.", "note": "This is one small glass. Its step scatters from glass to glass by 0.6 to 1.2 V, depending on the layer, so only the mean of many is a prediction. A state's shares are as the DFT code divides it among the atoms, and another division would give other shares.", "zero_of_the_shifts": "The blank only adds HfO₂ to HfO₂, which should shift nothing, yet its vacuum step lies 0.26 ± 0.05 V from that of the stack with no layer, for an unknown cause. So the zero of these shifts is unsure by about that much, and those from the blank were mostly more negative than the measured ones.", "threshold_shift_of_all_cells_V": {"mean": -1.321, "standard_error": 0.109, "cells": 113, "mean_from_the_stack_with_no_layer": -1.048}, "r2SCAN": {"vacuum_step_hafnia_less_silica_eV": 0.885, "slab_gap_eV": 1.4, "highest_filled_state_shares": {"Si": 0.0, "O": 0.95, "Hf": 0.04, "Rb": 0.0, "U": 0.0}, "lowest_empty_state_shares": {"Si": 0.0, "O": 0.09, "Hf": 0.0, "Rb": 0.0, "U": 0.91}, "threshold_shift_V": -2.133, "largest_force_left_eV_per_angstrom": 0.087, "dopants": {"Rb": {"effective_coordination_number": 6.5, "oxygen_bond_angstrom": 2.917, "share_of_its_oxygens_on_Si": 0.59, "share_of_its_oxygens_on_Hf": 0.44}, "U": {"effective_coordination_number": 4.35, "oxygen_bond_angstrom": 1.999, "share_of_its_oxygens_on_Si": 0.3, "share_of_its_oxygens_on_Hf": 0.6}}, "Si_O_Si_bridges": 43, "oxygens_on_one_Si": 10, "O_O_bonds": 0}, "structure_from_the_learned_potentials": {"cell_angstrom": [10.5, 10.5, 30.0], "elements": "Si O O O O O O Si O Si O O Si O Si Si O O O O O O O Si O Si Si Si O Si O O Si O Si O O O Si Si O O O O O O Si Si O O O O O O Si Si O O O O O Si Si O O O O Si O Si O Si Hf O O Hf O O Hf Hf Hf O O Hf O O Hf O O O O O O Hf Hf O O Hf O O O O O O O O Hf O O Hf O O Hf Hf O O Hf O O O O O O Hf O Hf O O O Hf O O O Hf Hf Hf Hf O O O O O Hf Hf Rb O U O O Rb Rb O Rb O Rb U O Rb O O O", "tags": "11101010101011101001100101010110001111101001011000011100110100110100000121111222111222112121221211121112111222122122121122212111121221212121222211111111111111111", "positions_angstrom": [[5.53, 2.552, 14.507], [2.948, 9.85, 10.326], [0.841, 4.217, 16.402], [4.388, 4.452, 6.304], [1.913, 6.095, 14.949], [7.135, 4.186, 6.237], [1.932, 1.131, 11.796], [8.097, 5.47, 6.613], [5.937, 2.587, 12.834], [2.338, 1.19, 6.049], [6.28, 1.498, 10.082], [5.652, 2.505, 7.682], [5.98, 7.528, 9.765], [7.236, 6.559, 10.016], [0.27, 2.867, 13.985], [0.326, 8.301, 8.674], [8.541, 8.845, 12.054], [5.387, 7.601, 8.282], [7.51, 8.94, 7.216], [5.856, 8.356, 12.667], [3.074, 8.042, 12.202], [2.685, 3.723, 8.017], [7.8, 0.941, 7.806], [0.519, 1.667, 11.185], [9.202, 10.196, 5.66], [5.988, 1.415, 11.703], [0.176, 9.542, 5.992], [0.493, 5.386, 15.27], [9.549, 5.746, 5.912], [3.253, 0.802, 10.922], [0.033, 4.493, 13.956], [5.148, 8.707, 6.02], [6.307, 1.23, 8.454], [0.181, 9.492, 7.606], [2.126, 8.647, 11.03], [4.602, 6.115, 13.207], [9.643, 8.563, 9.749], [4.761, 7.0, 10.679], [7.377, 5.031, 9.386], [5.132, 10.328, 6.277], [4.312, 3.66, 14.806], [1.743, 5.409, 6.077], [5.978, 4.854, 8.518], [10.491, 2.628, 12.346], [0.517, 6.892, 7.884], [3.465, 1.888, 9.748], [4.576, 7.356, 12.24], [0.481, 6.482, 6.31], [0.49, 7.967, 5.524], [2.345, 2.781, 5.591], [3.814, 0.568, 5.731], [6.979, 0.265, 12.274], [1.603, 7.932, 9.68], [9.96, 0.459, 10.906], [2.765, 4.144, 6.446], [6.256, 7.944, 6.952], [7.883, 4.051, 10.479], [6.503, 9.003, 10.273], [8.501, 5.274, 8.188], [4.51, 0.74, 11.88], [6.557, 0.323, 5.614], [7.849, 10.387, 6.545], [6.957, 9.225, 11.81], [0.732, 8.943, 11.86], [1.267, 0.123, 5.419], [0.942, 2.44, 9.773], [5.297, 0.058, 7.902], [2.272, 2.344, 8.762], [1.971, 1.234, 7.632], [5.749, 4.013, 7.128], [7.004, 6.656, 6.333], [9.808, 9.356, 11.167], [10.066, 2.254, 24.146], [1.452, 5.622, 18.86], [6.987, 2.002, 18.517], [7.821, 5.98, 16.797], [6.927, 5.959, 18.622], [3.668, 4.003, 24.572], [2.226, 7.501, 23.05], [4.817, 5.751, 24.138], [8.412, 2.243, 16.395], [2.297, 3.977, 20.945], [5.114, 1.105, 15.083], [10.064, 5.753, 24.154], [6.066, 5.752, 22.553], [6.108, 0.501, 24.52], [2.574, 2.899, 16.444], [7.259, 3.968, 20.951], [8.916, 7.504, 24.581], [2.033, 0.373, 20.887], [8.92, 0.51, 24.58], [9.512, 9.332, 19.064], [8.917, 4.002, 24.576], [4.815, 9.249, 24.144], [0.474, 6.024, 20.533], [0.816, 9.246, 22.569], [2.879, 0.986, 16.805], [0.503, 9.368, 20.598], [1.708, 2.444, 14.588], [0.859, 4.005, 24.518], [7.086, 7.371, 20.845], [10.161, 0.838, 20.414], [4.25, 6.262, 19.821], [3.344, 9.25, 22.756], [6.893, 2.962, 15.263], [8.088, 7.856, 17.326], [10.364, 4.16, 18.251], [8.595, 2.254, 22.756], [0.86, 0.503, 24.519], [7.481, 7.503, 23.047], [9.518, 5.978, 18.933], [3.668, 7.501, 24.571], [10.067, 9.253, 24.156], [3.251, 4.703, 19.192], [8.594, 9.255, 22.769], [3.34, 5.752, 22.755], [8.625, 0.719, 19.051], [0.823, 2.252, 22.563], [4.085, 7.697, 15.551], [7.437, 0.662, 20.768], [0.814, 5.756, 22.567], [3.347, 2.25, 22.762], [6.109, 4.008, 24.519], [6.159, 2.264, 20.386], [3.669, 0.499, 24.575], [6.053, 5.572, 20.372], [4.673, 1.134, 19.55], [8.205, 0.373, 16.98], [5.317, 9.72, 17.599], [7.482, 0.504, 23.052], [4.931, 3.827, 19.936], [8.593, 5.754, 22.766], [6.108, 7.498, 24.515], [8.374, 7.558, 19.323], [7.479, 4.005, 23.047], [1.142, 2.263, 20.397], [4.815, 2.252, 24.151], [8.651, 4.163, 17.095], [6.069, 2.258, 22.568], [3.425, 4.956, 17.063], [0.858, 7.504, 24.528], [6.069, 9.248, 22.562], [2.23, 4.001, 23.046], [2.231, 0.5, 23.048], [7.624, 4.891, 13.087], [4.526, 2.832, 17.353], [4.117, 5.851, 15.324], [1.805, 7.68, 20.831], [1.852, 2.975, 18.503], [2.85, 10.199, 14.368], [0.01, 5.142, 10.407], [9.718, 6.282, 15.698], [10.403, 8.942, 16.433], [9.802, 7.641, 20.861], [4.49, 8.957, 20.247], [4.975, 1.014, 17.505], [9.773, 2.154, 18.107], [6.705, 9.11, 15.309], [10.342, 3.871, 20.264], [6.258, 5.938, 15.594], [9.625, 2.099, 14.825]]}, "structure_after_r2SCAN": {"cell_angstrom": [10.5, 10.5, 30.0], "elements": "Si O O O O O O Si O Si O O Si O Si Si O O O O O O O Si O Si Si Si O Si O O Si O Si O O O Si Si O O O O O O Si Si O O O O O O Si Si O O O O O Si Si O O O O Si O Si O Si Hf O O Hf O O Hf Hf Hf O O Hf O O Hf O O O O O O Hf Hf O O Hf O O O O O O O O Hf O O Hf O O Hf Hf O O Hf O O O O O O Hf O Hf O O O Hf O O O Hf Hf Hf Hf O O O O O Hf Hf Rb O U O O Rb Rb O Rb O Rb U O Rb O O O", "tags": "11101010101011101001100101010110001111101001011000011100110100110100000121111222111222112121221211121112111222122122121122212111121221212121222211111111111111111", "positions_angstrom": [[5.429, 2.797, 14.376], [2.888, 9.922, 10.281], [0.767, 4.513, 16.2], [4.388, 4.452, 6.304], [1.87, 6.303, 14.668], [7.135, 4.186, 6.237], [1.911, 1.189, 11.787], [8.097, 5.47, 6.613], [5.845, 2.737, 12.706], [2.338, 1.19, 6.049], [6.275, 1.542, 10.055], [5.652, 2.505, 7.682], [5.993, 7.598, 9.759], [7.205, 6.576, 10.019], [0.172, 3.055, 13.883], [0.326, 8.301, 8.674], [8.535, 8.922, 12.042], [5.387, 7.601, 8.282], [7.51, 8.94, 7.216], [5.861, 8.464, 12.623], [3.079, 8.182, 12.204], [2.685, 3.723, 8.017], [7.8, 0.941, 7.806], [0.498, 1.71, 11.152], [9.202, 10.196, 5.66], [5.963, 1.502, 11.673], [0.176, 9.542, 5.992], [0.431, 5.638, 15.036], [9.549, 5.746, 5.912], [3.232, 0.847, 10.922], [-0.01, 4.69, 13.739], [5.148, 8.707, 6.02], [6.307, 1.23, 8.454], [0.181, 9.492, 7.606], [2.11, 8.711, 11.022], [4.623, 6.154, 13.033], [9.637, 8.57, 9.739], [4.721, 7.177, 10.633], [7.376, 5.048, 9.389], [5.132, 10.328, 6.277], [4.184, 3.883, 14.626], [1.743, 5.409, 6.077], [5.978, 4.854, 8.518], [10.438, 2.706, 12.254], [0.517, 6.892, 7.884], [3.471, 1.926, 9.747], [4.571, 7.492, 12.204], [0.481, 6.482, 6.31], [0.49, 7.967, 5.524], [2.345, 2.781, 5.591], [3.814, 0.568, 5.731], [6.982, 0.37, 12.24], [1.602, 7.96, 9.68], [9.956, 0.49, 10.855], [2.765, 4.144, 6.446], [6.256, 7.944, 6.952], [7.886, 4.073, 10.481], [6.559, 9.071, 10.23], [8.501, 5.274, 8.188], [4.513, 0.751, 11.844], [6.557, 0.323, 5.614], [7.849, 10.387, 6.545], [6.966, 9.327, 11.78], [0.714, 8.987, 11.844], [1.267, 0.123, 5.419], [0.934, 2.459, 9.736], [5.297, 0.058, 7.902], [2.272, 2.344, 8.762], [1.971, 1.234, 7.632], [5.749, 4.013, 7.128], [7.004, 6.656, 6.333], [9.8, 9.396, 11.14], [10.041, 2.673, 23.954], [1.399, 5.972, 18.65], [6.954, 2.426, 18.329], [7.758, 6.324, 16.623], [6.893, 6.344, 18.435], [3.643, 4.422, 24.38], [2.201, 7.92, 22.858], [4.792, 6.17, 23.946], [8.277, 2.591, 16.297], [2.244, 4.41, 20.743], [5.052, 1.342, 14.945], [10.04, 6.172, 23.962], [6.041, 6.171, 22.362], [6.083, 0.92, 24.328], [2.476, 3.156, 16.338], [7.23, 4.395, 20.745], [8.892, 7.923, 24.389], [2.002, 0.777, 20.696], [8.895, 0.929, 24.388], [9.474, 9.72, 18.867], [8.893, 4.421, 24.384], [4.79, 9.668, 23.952], [0.44, 6.408, 20.34], [0.791, 9.666, 22.377], [2.816, 1.257, 16.726], [0.481, 9.745, 20.411], [1.595, 2.616, 14.492], [0.834, 4.424, 24.327], [7.044, 7.776, 20.633], [10.132, 1.224, 20.222], [4.211, 6.658, 19.573], [3.319, 9.669, 22.564], [6.767, 3.288, 15.112], [8.097, 8.191, 17.102], [10.306, 4.53, 18.072], [8.57, 2.674, 22.565], [0.835, 0.922, 24.327], [7.456, 7.922, 22.855], [9.477, 6.343, 18.737], [3.643, 7.92, 24.379], [10.042, 9.672, 23.964], [3.213, 5.089, 19.02], [8.57, 9.674, 22.578], [3.315, 6.171, 22.563], [8.586, 1.088, 18.901], [0.798, 2.671, 22.371], [4.026, 7.935, 15.144], [7.411, 1.08, 20.587], [0.789, 6.175, 22.375], [3.322, 2.669, 22.57], [6.084, 4.427, 24.327], [6.145, 2.699, 20.212], [3.644, 0.918, 24.383], [6.004, 5.985, 20.195], [4.681, 1.499, 19.384], [8.042, 0.714, 16.838], [5.177, 10.008, 17.477], [7.458, 0.924, 22.86], [4.882, 4.218, 19.767], [8.568, 6.174, 22.574], [6.083, 7.917, 24.323], [8.349, 7.937, 19.125], [7.454, 4.424, 22.855], [1.101, 2.645, 20.25], [4.79, 2.671, 23.959], [8.59, 4.528, 16.901], [6.044, 2.677, 22.376], [3.337, 5.255, 16.861], [0.834, 7.923, 24.336], [6.044, 9.667, 22.37], [2.205, 4.42, 22.854], [2.207, 0.92, 22.856], [7.562, 5.116, 13.021], [4.454, 3.136, 17.163], [4.038, 6.068, 15.127], [1.764, 8.075, 20.61], [1.777, 3.322, 18.323], [2.794, 10.386, 14.367], [0.026, 5.179, 10.622], [9.667, 6.564, 15.416], [10.251, 9.407, 16.146], [9.76, 8.027, 20.659], [4.444, 9.337, 20.101], [4.934, 1.321, 17.371], [9.7, 2.506, 17.895], [6.584, 9.411, 15.224], [10.286, 4.238, 20.069], [6.148, 6.244, 15.464], [9.479, 2.364, 14.702]]}, "run_times": ["melt and quench of 2 cells with the learned potential PET-MAD, 64 runs (161 atoms): 2,244 to 7,553 s each on 4 vCPUs (AMD EPYC, Intel Xeon).", "r²SCAN relaxation, 122 runs (161 atoms): 326 to 2,683 s each on 16 vCPUs (AMD EPYC, Intel Xeon).", "HSE06 single point, 2 runs (161 atoms): 611 to 837 s each on 16 vCPUs (AMD EPYC)."]}